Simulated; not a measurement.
{"formula": "CuS", "space_group": "P6_3/mmc", "property": "magnetic order and moments", "units": {"net spin moment": "μB per formula unit"}, "notes": ["The measured volume is a single paper's, mostly at room temperature, and other papers' can differ from it by 1 or 2%.", "A ground state's magnetic order is among collinear orders.", "A ground state's net spin moment is of the spins alone.", "A hybrid's magnetic order is among a few collinear orders from r²SCAN's search.", "The starting structure is a measured one from the Crystallography Open Database, with 12 atoms in the primitive cell.", "A method without structure_from relaxed the crystal itself. Its time sums all of its runs on this crystal, with any search of magnetic orders. A method with structure_from starts from that ground state, whose runs its time leaves out, and so does one with relaxed_again_from, which then relaxes the crystal by its own method. Runs on elements and free atoms, which many crystals share, are mostly left out too. Machines differ, so like runs' times can differ severalfold. K-points are counted before symmetry."], "calculated": {"the local density approximation": [{"method": "LDA", "program": "our DFT code", "values": {"magnetic order": "none", "net spin moment": 0.0}, "vCPU_hours": 0.11, "longest_run": "Our DFT code, LDA relaxation (12 atoms, 300 k-points, 7 steps): 26 s on 4 vCPUs (AMD EPYC)"}], "GGAs": [{"method": "AM05", "program": "VASP 6.6.1", "values": {"magnetic order": "none", "net spin moment": 0.0}}, {"method": "BLYP", "program": "our DFT code", "values": {"magnetic order": "none", "net spin moment": 0.0}, "vCPU_hours": 0.13, "longest_run": "Our DFT code, BLYP relaxation (12 atoms, 300 k-points, 6 steps): 47 s on 4 vCPUs (AMD EPYC)"}, {"method": "PBE", "program": "VASP 6.6.1", "values": {"magnetic order": "none", "net spin moment": 0.0}}, {"method": "PBE", "program": "our DFT code", "values": {"magnetic order": "none", "net spin moment": 0.0}, "vCPU_hours": 0.11, "longest_run": "Our DFT code, PBE relaxation (12 atoms, 300 k-points, 6 steps): 34 s on 4 vCPUs (AMD EPYC)"}, {"method": "PBEsol", "program": "our DFT code", "values": {"magnetic order": "none", "net spin moment": 0.0}, "vCPU_hours": 0.12, "longest_run": "Our DFT code, PBEsol relaxation (12 atoms, 300 k-points, 5 steps): 41 s on 4 vCPUs (Intel Xeon)"}, {"method": "PBEsol", "program": "VASP 6.6.1", "values": {"magnetic order": "none", "net spin moment": 0.0}}, {"method": "revPBE", "program": "our DFT code", "values": {"magnetic order": "none", "net spin moment": 0.0}, "vCPU_hours": 0.12, "longest_run": "Our DFT code, revPBE relaxation (12 atoms, 300 k-points, 6 steps): 26 s on 4 vCPUs (AMD EPYC)"}, {"method": "RPBE", "program": "our DFT code", "values": {"magnetic order": "none", "net spin moment": 0.0}, "vCPU_hours": 0.11, "longest_run": "Our DFT code, RPBE relaxation (12 atoms, 300 k-points, 6 steps): 27 s on 4 vCPUs (AMD EPYC)"}], "GGAs with dispersion forces": [{"method": "BEEF-vdW", "program": "VASP 6.6.1", "values": {"magnetic order": "none", "net spin moment": 0.0}}, {"method": "optB86b-vdW", "program": "VASP 6.6.1", "values": {"magnetic order": "none", "net spin moment": 0.0}}, {"method": "optB88-vdW", "program": "VASP 6.6.1", "values": {"magnetic order": "none", "net spin moment": 0.0}}, {"method": "PBE+D3", "program": "our DFT code", "values": {"magnetic order": "none", "net spin moment": 0.0}, "vCPU_hours": 0.11, "longest_run": "Our DFT code, PBE+D3 relaxation (12 atoms, 300 k-points, 5 steps): 29 s on 4 vCPUs (AMD EPYC)"}, {"method": "rev-vdW-DF2", "program": "VASP 6.6.1", "values": {"magnetic order": "none", "net spin moment": 0.0}}, {"method": "revPBE+D3", "program": "our DFT code", "values": {"magnetic order": "none", "net spin moment": 0.0}, "vCPU_hours": 0.14, "longest_run": "Our DFT code, revPBE+D3 relaxation (12 atoms, 300 k-points, 7 steps): 52 s on 4 vCPUs (AMD EPYC)"}, {"method": "rVV10", "program": "VASP 6.6.1", "values": {"magnetic order": "none", "net spin moment": 0.0}}, {"method": "vdW-DF-cx", "program": "VASP 6.6.1", "values": {"magnetic order": "none", "net spin moment": 0.0}}, {"method": "vdW-DF2", "program": "VASP 6.6.1", "values": {"magnetic order": "none", "net spin moment": 0.0}}, {"method": "vdW-DF3-opt2", "program": "VASP 6.6.1", "values": {"magnetic order": "none", "net spin moment": 0.0}}], "meta-GGAs": [{"method": "LAK", "program": "VASP 6.6.1", "values": {"magnetic order": "none", "net spin moment": 0.0}}, {"method": "MS2", "program": "VASP 6.6.1", "values": {"magnetic order": "none", "net spin moment": 0.0}}, {"method": "OFR2", "program": "VASP 6.6.1", "values": {"magnetic order": "none", "net spin moment": 0.0}}, {"method": "revTPSS", "program": "VASP 6.6.1", "values": {"magnetic order": "none", "net spin moment": 0.0}}, {"method": "r²SCAN", "program": "our DFT code", "values": {"magnetic order": "none", "net spin moment": 0.0}, "vCPU_hours": 0.18, "longest_run": "Our DFT code, r²SCAN single point (12 atoms, 72 k-points, spin-polarised): 29 s on 4 vCPUs (AMD EPYC)"}, {"method": "r²SCAN", "program": "VASP 6.6.1", "values": {"magnetic order": "none", "net spin moment": 0.0}}, {"method": "r²SCAN", "program": "ABINIT 10.8.3", "values": {"magnetic order": "none", "net spin moment": 0.0}}, {"method": "r²SCAN+D3", "program": "our DFT code", "values": {"magnetic order": "none", "net spin moment": 0.0}, "vCPU_hours": 0.2, "longest_run": "Our DFT code, r²SCAN+D3 single point (12 atoms, 72 k-points, spin-polarised): 28 s on 4 vCPUs (AMD EPYC)"}, {"method": "r²SCAN+D4", "program": "our DFT code", "values": {"magnetic order": "none", "net spin moment": 0.0}, "vCPU_hours": 0.23, "longest_run": "Our DFT code, r²SCAN+D4 single point (12 atoms, 300 k-points, spin-polarised, light settings): 53 s on 4 vCPUs (Intel Xeon)"}, {"method": "r²SCAN+rVV10", "program": "our DFT code", "values": {"magnetic order": "none", "net spin moment": 0.0}, "vCPU_hours": 0.28, "longest_run": "Our DFT code, r²SCAN+rVV10 single point (12 atoms, 72 k-points, spin-polarised): 25 s on 4 vCPUs (AMD EPYC)"}, {"method": "r²SCAN-L", "program": "VASP 6.6.1", "values": {"magnetic order": "none", "net spin moment": 0.0}}, {"method": "SCAN", "program": "VASP 6.6.1", "values": {"magnetic order": "none", "net spin moment": 0.0}}], "hybrid functionals": [{"method": "B3LYP", "program": "our DFT code", "values": {"magnetic order": "none", "net spin moment": 0.0}, "vCPU_hours": 3.5, "longest_run": "Our DFT code, B3LYP relaxation (12 atoms, 98 k-points, 8 steps): 5.0 min on 16 vCPUs (AMD EPYC)"}, {"method": "HSE06", "program": "our DFT code", "values": {"magnetic order": "none", "net spin moment": 0.0}, "vCPU_hours": 24, "longest_run": "Our DFT code, HSE06 relaxation (12 atoms, 98 k-points, spin-polarised, 6 steps): 14 min on 16 vCPUs (Intel Xeon)"}, {"method": "HSE06+D3", "program": "our DFT code", "values": {"magnetic order": "none", "net spin moment": 0.0}, "vCPU_hours": 22, "longest_run": "Our DFT code, HSE06+D3 relaxation (12 atoms, 98 k-points, spin-polarised, 7 steps): 9.4 min on 16 vCPUs (AMD EPYC)"}, {"method": "HSEsol", "program": "our DFT code", "values": {"magnetic order": "none", "net spin moment": 0.0}, "vCPU_hours": 24, "longest_run": "Our DFT code, HSEsol single point (12 atoms, 300 k-points, spin-polarised): 8.9 min on 32 vCPUs (Intel Xeon)"}, {"method": "PBE0", "program": "our DFT code", "values": {"magnetic order": "none", "net spin moment": 0.0}, "vCPU_hours": 3.5, "longest_run": "Our DFT code, PBE0 single point (12 atoms, 98 k-points, spin-polarised): 4.4 min on 16 vCPUs (Intel Xeon)"}, {"method": "r²SCAN0", "program": "our DFT code", "values": {"magnetic order": "none", "net spin moment": 0.0}, "vCPU_hours": 2.8, "longest_run": "Our DFT code, r²SCAN0 relaxation (12 atoms, 98 k-points, 5 steps): 3.4 min on 16 vCPUs (AMD EPYC)"}, {"method": "r²SCANh", "program": "our DFT code", "values": {"magnetic order": "none", "net spin moment": 0.0}, "vCPU_hours": 2.8, "longest_run": "Our DFT code, r²SCANh relaxation (12 atoms, 98 k-points, 4 steps): 2.5 min on 16 vCPUs (AMD EPYC)"}]}, "without_a_value": [{"methods": ["linear response for U and V", "linear response for U and V in r²SCAN"], "why": "It ran, and gave no value of this that we count."}]}